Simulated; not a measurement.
{"formula": "TlBa3RhO6", "space_group": "R-3c", "property": "relaxed structure and formation energy", "method": {"name": "r²SCAN", "program": "dft", "known_error": "On oxides and halides in our tests, it missed measured formation enthalpies by 0.07 eV per atom and volumes by 1% on average. Its competing phases and elements may have used any of our builds. Put on one zero, their energies agreed within 0.13 meV per atom in nine of ten, but about one magnetic run in fifty ended in another state."}, "notes": ["A learned potential took the relaxation's first steps, and DFT finished it. No distortion of lower symmetry was looked for, except any that an order of spins or orbitals brings, so the crystal may be unstable against one.", "The values with spin–orbit coupling rest on a further run, with no atom moved. All the others leave it out.", "The hull is built from a list of measured and predicted phases of these elements, in the same method. Most of those were relaxed by a learned potential and then loosely by DFT, which in a few left the potential's cell as it was.", "In our tests the cohesive energies of 22 transition metals missed by 0.4 eV per atom on average, and a compound carries its elements' errors in proportion.", "Without spin–orbit coupling, which lowers free atoms of Tl, Pb, Bi and Po, the cohesive energy is too high.", "Our list of phases has no other structure of this formula, so none was compared."], "caution": "Some of these results are doubtful; see the notes after them.", "values": {"formation_energy_eV_per_atom": -2.104, "energy_above_hull_meV_per_atom": 0, "cohesive_energy_eV_per_atom": 4.89, "band_gap_eV": 0.99, "gap_is_direct": false, "least_direct_gap_eV": 1.12, "density_g_per_cm3": 7.6, "volume_Å3_per_atom": 16.2, "magnetic_order": "none", "formation_energy_with_spin_orbit_eV_per_atom": -2.097, "band_gap_with_spin_orbit_eV": 0.97, "least_direct_gap_with_spin_orbit_eV": 1.07, "dimensions_of_bonding": 3, "is_polar": false, "nearest_neighbours_Å": {"Rh–O": 2.07, "Tl–O": 2.34, "Ba–O": 2.71}, "neighbours": {"Tl": "6 O at 2.34 Å [distorted TlO₆ trigonal prism]", "Ba": "8 O (2 at 2.71, 2 at 2.80 and 4 at 2.82 Å)", "Rh": "6 O at 2.07 Å [RhO₆ octahedron, angles 84 to 96°]", "O": "1 Rh at 2.07 Å, 1 Tl at 2.34 Å (Rh–O–Tl 86°) and 4 Ba (1 at 2.71, 1 at 2.80 and 2 at 2.82 Å)"}, "shortest_distances_of_other_pairs_Å": {"Tl–Rh": 3.01, "Ba–Rh": 3.38, "Tl–Ba": 3.7, "Ba–Ba": 3.8}, "lowest_mixture_of_other_formulas": [{"formula": "Ba5Rh2O9", "space_group": "P321", "share_of_atoms": 0.727, "formation_energy_eV_per_atom": -2.247, "structure_is_by_analogy": true}, {"formula": "Tl2Ba2O5", "space_group": "Pnma", "share_of_atoms": 0.204, "formation_energy_eV_per_atom": -1.769, "structure_is_from": "the Materials Project"}, {"formula": "Tl2O", "space_group": "R-3m", "share_of_atoms": 0.068, "formation_energy_eV_per_atom": -0.664, "structure_is_from": "the Materials Project"}], "energy_above_that_mixture_meV_per_atom": -63}, "structure": {"cell": {"a": 10.121, "c": 12.05}, "sites": [["Tl", "6a", 0, 0, 0.25], ["Ba", "18e", 0.3651, 0, 0.25], ["Rh", "6b", 0, 0, 0], ["O", "36f", 0.0166, 0.1665, 0.3916]], "relaxed_in": "r²SCAN", "before_relaxation": {"source": "a guess, made by putting other elements into another crystal's structure, and relaxing or resizing it with learned potentials", "space_group": "R-3c", "cell": {"a": 10.109, "c": 12.042}, "sites": [["Tl", "6a", 0, 0, 0.25], ["Ba", "18e", 0.3648, 0, 0.25], ["Rh", "6b", 0, 0, 0], ["O", "36f", 0.0167, 0.1674, 0.3923]]}}, "notes_on_the_results": {"notes": ["Through its 6 O, Tl shares faces with 2 Rh, edges with 9 Ba, and corners with 6 Ba. Through its 8 O, Ba shares faces with 4 Ba and 2 Rh, edges with 3 Tl and 4 Ba, and corners with 2 Tl, 4 Ba and 2 Rh. Through its 6 O, Rh shares faces with 2 Tl and 6 Ba, and corners with 6 Ba.", "The formation energy is relative to hcp Tl, bcc Ba, fcc Rh and O₂ molecules.", "The relaxed crystal is itself among the listed phases, one built by analogy with a form of NaBa₃RhO₆.", "No moments survive from a start with parallel spins.", "The band gap is indirect, from the zone-boundary point k = (0.5, 0.5, 0) to Γ. The least direct gap lies at Γ. Here k is in the reciprocal axes of the conventional cell.", "In our tests on compounds of Rh, Ir, Pd, Pt or Au with oxygen or a halogen, so narrow a gap in r²SCAN was typically 45 to 65% narrower than HSE06's, which may itself be too wide."]}, "run_times": {"relaxation_and_ground_state": ["The learned potential PET-MAD, first guess at the structure, which DFT may not use (22 atoms): 8 s on 4 vCPUs (AMD EPYC).", "r²SCAN single point, 3 runs (22 atoms): from 19 s (32 k-points) to 29 s (32 k-points, spin-polarised) on 4 vCPUs, summing to 75 s.", "r²SCAN relaxation (22 atoms, 54 k-points, 5 steps): 8 s on 16 vCPUs (Intel Xeon).", "r²SCAN single point with band energies (22 atoms, 80 k-points, bands at 69 k-points): 16 s on 16 vCPUs (Intel Xeon).", "r²SCAN single point with band energies (22 atoms, 80 k-points, bands at 9 k-points): 32 s on 4 vCPUs (Intel Xeon).", "r²SCAN+SOC single point with band energies (22 atoms, 32 k-points, bands at 10 k-points): 11 s on 16 vCPUs (Intel Xeon).", "Together these used 17 vCPU-minutes."]}}